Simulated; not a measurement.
{"formula": "BaSrMgAs2", "space_group": "Cmc2_1", "property": "spin–orbit splittings at the band edges", "method": {"name": "r²SCAN with spin–orbit coupling", "program": "dft", "known_error": "In our tests on 11 semiconductors with no atom heavier than tellurium, r²SCAN's split-off energies were typically 5% under the measured ones (in Carrier and Wei, arXiv:cond-mat/0403409), while its gaps are usually too narrow, and its spin splittings have had only one test against measurement (Sakano et al., arXiv:1205.3005)."}, "notes": ["The bands, and so the gap, were made self-consistent with spin–orbit coupling, with no atom moved.", "Coordinates of k are in the reciprocal axes of the conventional cell.", "The remaining notes are on the crystal's structure and ground state.", "The gap in r²SCAN+rVV10 is typically 20 to 30% too narrow, by our tests."], "structure": {"cell": {"a": 4.53, "b": 17.522, "c": 7.593}, "sites": [["Ba", "4a", 0, 0.2026, 0], ["Sr", "4a", 0, 0.0322, 0.3169], ["Mg", "4a", 0, 0.4079, 0.1643], ["As", "4a", 0, 0.1644, 0.5801], ["As", "4a", 0, 0.4435, 0.522]], "relaxed_in": "r²SCAN+rVV10", "starting_structure": "a calculated one, made by putting other elements into a structure from the Materials Project or the Crystallography Open Database and relaxing it with the learned potential PET-OMat"}, "values": {"r²SCAN_gap_without_the_coupling_eV": 1.28, "r²SCAN_gap_with_the_coupling_eV": 1.22, "valence_top_at": "near k = (0.02, 0.02, 0)", "conduction_bottom_at": "zone-boundary point k = (0, 1, 0)", "valence_split_off_energy_eV": 0.22, "valence_spin_splitting_meV": 31, "valence_spin_splitting_coefficient_α_eV_Å": 0.55, "conduction_spin_splitting_meV": 0, "conduction_spin_splitting_coefficient_α_eV_Å": "under 0.05"}, "ground_state": {"method": "r²SCAN+rVV10", "program": "dft", "energy_above_hull_meV_per_atom": 0, "magnetic_order": "none"}, "notes_on_the_results": {"notes": ["Without the coupling, the valence edge at Γ has three levels within 192 meV. With it, the second pair of levels there lies 90 meV lower than the first, and the third 317 meV lower. That fits one threefold level which the crystal field has split, with a split-off energy of 223 meV, though the levels' orbitals weren't examined.", "Without the coupling, the conduction edge isn't a threefold level that lies clear of the other bands, so it gets no split-off energy.", "Spins at the valence edge: the band's two branches lie 31 meV apart. The edge lies 0.030 Å⁻¹ from Γ, where time reversal makes them meet, and 6.3 meV higher than the band there. Near Γ they part by 2αk, with a linear coefficient α of 0.55 eV Å along [1 0 0] and next to nothing across it. The spins keep mostly to one axis, along [0 1 0]. Their component along it makes up 100% of their squared length, with each direction of k weighted by its splitting squared. Rashba's pattern makes up 49% of the spins' squared length, with the same weights.", "Spins at the conduction edge: the band's two branches lie within 1 meV of each other. Near the zone-boundary point k = (0, 1, 0) they have no splitting that is linear in k, or one with a coefficient under 0.05 eV Å. The fit gives about 0.032, which is too small to be resolved here."]}, "run_times": {"this_property": ["r²SCAN single point, 2 runs (10 atoms): 10 s (36 k-points) and 22 s (160 k-points) on 4 vCPUs (AMD EPYC).", "r²SCAN single point with band energies, 3 runs (10 atoms, 36 k-points): from 11 s (bands at 11 k-points) to 32 s (bands at 62 k-points) on 4 vCPUs (AMD EPYC), summing to 59 s.", "r²SCAN+SOC single point with band energies (10 atoms, 36 k-points, with a search for the band edges over many further k-points): 57 s on 16 vCPUs (AMD EPYC).", "Together these used 21 vCPU-minutes."]}}